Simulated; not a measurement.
{"formula": "CrSnVO6", "space_group": "P4_2nm", "property": "orbital make-up of the electronic states", "method": {"name": "r²SCAN+U (U = 1 eV on Cr and 1 eV on V), with Löwdin's projections of the states", "program": "our DFT code", "known_error": "In our tests on eleven compounds of Cr to Ni, VASP's U, which acts on other orbitals than our DFT code's, gave the d states 1 to 9 points more of the valence edge, in one made the lowest empty state another band's, and moved the d states' centre up by up to 0.4 eV and the anion's p down by up to 0.6 in the five where those were compared, while another choice of orbitals often changes a share by 10 to 60% of itself."}, "notes": ["Our DFT code projects the states on free atoms' orbitals, made orthogonal by Löwdin's method, and our own script averages over energy, so counts and shares are approximate.", "A shell's centre is the mean energy of the middle 80% of its filled states, over all its element's atoms, and its marks are the means around their 10% and 90% points. Its count includes its share of the bonds, so a formally empty shell has one too.", "What a shell has below the lowest energy that is counted, as in the 2s bands of N, O and F, is left out, so its count can be short.", "Energies are from the valence-band top, and states are counted down to −12 eV, or −17 for Sn 5s. A shell may have gaps between its marks, so its centre is a mean and needn't be a level. Weight in a distant band can pull a mark far out, and the centre too.", "The U lowers the filled states of the shell that it acts on and raises the empty ones, so these figures depend on its size.", "The shares of the highest filled and the lowest empty state are means over any states that are degenerate with them. Those within 0.3 eV can differ, since a flatter band nearby can outweigh that state.", "The rest of the states lies in shells that aren't named, such as most elements' outer s, or in no orbital, as between the atoms. Most metals' empty p shells aren't projected on, so their neighbours' counts and shares take in part of that weight.", "These states are calculated without spin–orbit coupling, which would split Sn 5p.", "The remaining notes are on the crystal's structure and ground state.", "In our tests on oxides, the gap in r²SCAN with a U missed measured ones by 0.5 eV on average, and was about as often too wide as too narrow.", "r²SCAN+U can choose the wrong magnetic order, or give one to a crystal that really has none."], "structure": {"cell": {"a": 4.593, "c": 8.989}, "sites": [["Cr", "2a", 0, 0, 0], ["Sn", "2a", 0, 0, 0.3316], ["V", "2a", 0, 0, 0.6664], ["O", "4c", 0.1848, 0.1848, 0.8247], ["O", "4c", 0.1958, 0.1958, 0.512], ["O", "4c", 0.2062, 0.2062, 0.1607]], "relaxed_in": "r²SCAN+U (U = 1 eV on Cr and 1 eV on V)", "starting_structure": "a calculated one from the Alexandria database"}, "values": {"filled_shells": {"Cr 3d": {"electrons_per_atom": 4.0, "centre_eV": -2.24, "lower_mark_eV": -5.3, "upper_mark_eV": -0.2}, "Sn 5s": {"electrons_per_atom": 0.6, "centre_eV": -7.27, "lower_mark_eV": -7.9, "upper_mark_eV": -3.5}, "Sn 5p": {"electrons_per_atom": 0.8, "centre_eV": -4.99, "lower_mark_eV": -6.3, "upper_mark_eV": -2.4}, "V 3d": {"electrons_per_atom": 2.8, "centre_eV": -4.42, "lower_mark_eV": -6.3, "upper_mark_eV": -1.8}, "O 2p": {"electrons_per_atom": 4.9, "centre_eV": -3.39, "lower_mark_eV": -6.0, "upper_mark_eV": -1.2}}, "shares_within_0.3_eV_of_the_valence_band_top_percent": {"Cr 3d": 49, "O 2p": 43, "V 3d": 6, "the rest": 2}, "shares_within_0.3_eV_of_the_conduction_band_bottom_percent": {"V 3d": 77, "O 2p": 13, "Sn 5s": 4, "Cr 3d": 3, "Sn 5p": 1, "the rest": 2}, "shares_of_the_highest_filled_state_percent": {"O 2p": 47, "Cr 3d": 46, "V 3d": 4, "the rest": 2}, "shares_of_the_lowest_empty_state_percent": {"V 3d": 80, "O 2p": 9, "Sn 5s": 7, "Cr 3d": 2, "the rest": 3}}, "ground_state": {"method": "r²SCAN+U", "program": "our DFT code", "energy_above_hull_meV_per_atom": 92, "magnetic_order": "antiferromagnetic"}, "run_times": {"this_property": ["Our DFT code, r²SCAN+U single point with density of states (36 atoms, 5×5×5 k-mesh, 9×9×9 k-mesh for the density of states, spin-polarised): 2.5 min on 16 vCPUs (AMD EPYC)."]}}